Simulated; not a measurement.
{"formula": "BaPdGaGe2", "space_group": "I-4m2", "property": "relaxed structure and formation energy", "method": {"name": "r²SCAN", "program": "dft", "known_error": "On alloys and other crystals with few anions or none in our tests, it missed measured formation enthalpies by 0.05 eV per atom and volumes by 1.5% on average. Its competing phases and elements may have used any of our builds. Put on one zero, their energies agreed within 0.13 meV per atom in nine of ten, but about one magnetic run in fifty ended in another state."}, "notes": ["A learned potential took the relaxation's first steps, and DFT finished it. No distortion of lower symmetry was looked for, except any that an order of spins or orbitals brings, so the crystal may be unstable against one.", "The hull is built from a list of measured and predicted phases of these elements, in the same method. Most of those were relaxed by a learned potential and then loosely by DFT, which in a few left the potential's cell as it was.", "In our tests the cohesive energies of 22 transition metals missed by 0.4 eV per atom on average, and a compound carries its elements' errors in proportion.", "The states at the Fermi level are averaged over about 0.1 eV.", "Our list of phases has no other structure of this formula, so none was compared."], "values": {"formation_energy_eV_per_atom": -0.565, "energy_above_hull_meV_per_atom": 76, "cohesive_energy_eV_per_atom": 3.91, "band_gap_eV": 0.0, "states_at_fermi_level_per_eV_per_atom": 0.3, "unenhanced_sommerfeld_coefficient_mJ_per_K2_per_mol_of_atoms": 0.71, "density_g_per_cm3": 7.03, "volume_Å3_per_atom": 21.66, "magnetic_order": "none", "dimensions_of_bonding": 3, "is_polar": false, "nearest_neighbours_Å": {"Ga–Ge": 2.61, "Pd–Ge": 2.61, "Ba–Ge": 3.43}, "neighbours": {"Ba": "8 Ge at 3.43 Å, 4 Pd at 3.53 Å and 4 Ga at 3.53 Å [2 more Ge at 4.10 Å]", "Pd": "4 Ge at 2.61 Å, 4 Ga at 3.15 Å and 4 Ba at 3.53 Å", "Ga": "4 Ge at 2.61 Å, 4 Pd at 3.15 Å and 4 Ba at 3.53 Å", "Ge": "2 Pd at 2.61 Å, 2 Ga at 2.61 Å, 1 Ge at 2.75 Å and 4 Ba at 3.43 Å [1 more Ba at 4.10 Å]"}, "lowest_mixture_of_other_formulas": [{"formula": "BaGe2", "space_group": "Pnma", "share_of_atoms": 0.6, "formation_energy_eV_per_atom": -0.631, "structure_is_from": "the Materials Project"}, {"formula": "PdGa", "space_group": "P2_13", "share_of_atoms": 0.4, "formation_energy_eV_per_atom": -0.656, "structure_is_from": "the Materials Project"}], "energy_above_that_mixture_meV_per_atom": 76}, "structure": {"cell": {"a": 4.45, "c": 10.941}, "sites": [["Ba", "2a", 0, 0, 0], ["Pd", "2c", 0, 0.5, 0.25], ["Ga", "2d", 0, 0.5, 0.75], ["Ge", "4e", 0, 0, 0.3745]], "relaxed_in": "r²SCAN", "before_relaxation": {"source": "a calculated one from the Alexandria database", "space_group": "I-4m2", "cell": {"a": 4.509, "c": 10.923}, "sites": [["Ba", "2a", 0, 0, 0], ["Pd", "2c", 0, 0.5, 0.25], ["Ga", "2d", 0, 0.5, 0.75], ["Ge", "4e", 0, 0, 0.3756]]}}, "notes_on_the_results": {"notes": ["The formation energy is relative to bcc Ba, fcc Pd (ferromagnetic in r²SCAN, unlike the real metal; the moments lower that metal by about 10 meV per Pd atom), α-Ga and diamond Ge.", "No lower state came from starting with parallel or opposed spins."]}, "run_times": {"relaxation_and_ground_state": ["The learned potential PET-MAD, first guess at the structure, which DFT may not use (5 atoms): 13 s on 4 vCPUs (AMD EPYC).", "r²SCAN single point, 7 runs: from 5 s (5 atoms, 75 k-points, spin-polarised) to 14 s (10 atoms, 144 k-points, spin-polarised, light settings) on 4 vCPUs (AMD EPYC), summing to 67 s.", "r²SCAN single point (10 atoms, 144 k-points, spin-polarised, light settings): 9 s on 16 vCPUs (AMD EPYC).", "r²SCAN relaxation, 2 runs (5 atoms): 11 s (400 k-points, 5 steps) and 18 s (864 k-points, 4 steps) on 4 vCPUs (AMD EPYC).", "r²SCAN single point with band energies (5 atoms, 400 k-points, bands at 184 k-points): 17 s on 4 vCPUs (AMD EPYC).", "Together these used 11 vCPU-minutes."]}}